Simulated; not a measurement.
{"formula": "La2PtSn2", "space_group": "C2/m", "property": "Bader charges", "method": {"name": "r²SCAN, with Bader's analysis of the density", "program": "our DFT code", "known_error": "In our tests on over 100 crystals, our DFT code's and VASP's mean charges of an element differed by 0.01 e in the median, and by about 0.3 e at most, in perchlorates, where our DFT code's match a calculation with all the electrons."}, "notes": ["Sites are numbered by element in the order of the structure's list, and are given only where an element's atoms differ by 0.05 e or more.", "A Bader charge is not an oxidation state: in a salt it's usually smaller, and in an alloy it also counts how the atoms share the space.", "Our own script averages the atoms' charges, and gives any maximum of the density on a bond between two like atoms of a non-metal or metalloid to those atoms.", "Electrons between the atoms, as in an electride, count as an atom's unless the density has a maximum there.", "The values leave out spin–orbit coupling."], "structure": {"cell": {"a": 11.441, "b": 4.705, "c": 11.573, "beta": 117.97}, "sites": [["La", "4i", 0.0073, 0, 0.3326], ["La", "4i", 0.191, 0, 0.1256], ["Pt", "4i", 0.2714, 0, 0.6685], ["Sn", "4i", 0.3457, 0, 0.4513], ["Sn", "4i", 0.4785, 0, 0.1169]], "relaxed_in": "r²SCAN", "starting_structure": "a calculated one from the Alexandria database"}, "values": {"mean_charges_e": {"La": 1.45, "Pt": -1.57, "Sn": -0.66}, "charges_of_unlike_sites_e": {"Sn1": -0.23, "Sn2": -1.09}, "mean_basin_volumes_Å3": {"La": 24.3, "Pt": 28.3, "Sn": 30.3}}, "ground_state": {"method": "r²SCAN", "program": "our DFT code", "energy_above_hull_meV_per_atom": 16, "magnetic_order": "none"}, "run_times": {"this_property": ["Our DFT code, r²SCAN single point with Bader charges (10 atoms, 450 k-points): 24 s on 16 vCPUs (AMD EPYC)."]}}